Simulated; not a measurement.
{"material": "amorphous Tb₂O₃ on monolayer WS₂", "family": "amorphous insulators on monolayer channels", "design": {"channel": "WS2", "host": "Tb", "guest": null, "share": 0.3, "nitrogen": 0}, "what": "one periodic stack of partly crystallised Tb₂O₃ and monolayer WS₂, with two interfaces", "formula": "Tb42W12H8O67S24", "method": "A stack is periodic, with one perfect trigonal prismatic sheet of 12 formula units between the two faces of a film of the insulator. The film was melted and quenched alone by the learned potential PET-MAD, with every mass set to 25 u, and four hydrogens on each face, which extra anions balance (two H₂O in an oxide). Restraints kept it within 21 Å, the anions apart, and each hydrogen on an anion near its face. That potential, with D3's dispersion, laid the sheet on the film and set the stack's height. Then r²SCAN+rVV10 relaxed its atoms for up to about eight steps at Γ, and r²SCAN at one other k-point lined up the sheet and the film's middle by the potentials at their atoms. The insulator's edges are medians over 6 cells of the glass alone, which PET-MAD quenched and r²SCAN relaxed. They are from PBE0 with 1/ε∞ of exact exchange, in one snapshot of PET-MAD's zero-point and 300 K vibrations. The sheet is cut from the 2H crystal, as r²SCAN+rVV10 relaxes that. Its edges are the free sheet's in HSE06, each moved as spin–orbit coupling moves r²SCAN's. The code is our DFT code, but for the crystal, the spin–orbit shifts and the glass's ε∞, which are VASP's.", "check_against_measurements": {"summary": "This method failed its check, against 20 barriers for holes by photoemission on MoS₂ and WS₂ of one or more layers. A change of insulator was 1.31 eV off (root mean square), where 0.5 was allowed and predicting no change gives 1.28. The values were 1.0 eV off, and the worst, one each of TiO₂ and ZnO, 2.5 eV. Three changes of channel on silica were 0.95 eV off, against 0.57. Six conduction edges by internal photoemission were from 0.4 eV too low to 1.4 eV too high. These figures are from before hydrogen was tethered to the anions in the melt. The channel's gap, which the barrier for electrons subtracts, is unchecked, as are the density, the permittivity and the bonds.", "properties": {}}, "known_limit": "Where our DFT code holds a lanthanide's 4f shell in the core, it uses pslibrary's PAW files with an added f projector. That projector was set by agreement with VASP, so a repeat in VASP isn't wholly independent.", "caveats": ["The barriers rest on the dipoles of the film's faces, which the potential and the assumed amount of hydrogen set, and the standard errors leave that out. The potential feels no long-range field, and nothing keeps a film unpolarised. So a stack's barriers are for the film's middle, between faces whose own can differ by 2 eV. An insulator that is grown on a sheet may meet it quite differently, and its screening of the sheet's gap isn't included.", "A stack has a gap if r²SCAN gives it over 0.3 eV at its one k-point. The others are averaged in, and the mean is unsound if they are the majority.", "The learned potential treated Tb as Y. DFT has Tb with its 4f shell in the core, so the edges leave out any 4f levels.", "By our own rule, a cell is partly crystallised if its cations' strongest Bragg peak is over half a perfect crystal's. Glassy ones have 0.15 to 0.4 of it, and some lie between.", "The hybrid's gaps of these glasses can miss those of real films by about 2 eV either way. Silica's is 9.9 eV against a measured 8.9 (Afanas'ev and Stesmans, 2000).", "The quick quench leaves defects in some films, such as molecules of water, or silicon with under four anions."], "this_stack": {"electron_barrier_ev": 2.628, "hole_barrier_ev": 0.441, "r2scan_gap_at_one_k_point_ev": 1.528}, "mean_of_all_stacks": {"electron_barrier_ev": 2.764, "hole_barrier_ev": 0.304, "percent_with_a_gap": 100.0}, "partly_crystallised": true, "strongest_bragg_peak_of_the_cations": 0.576, "closest_pair_across_without_hydrogen": {"atoms": "S–O", "angstrom": 2.73}, "hydrogens_on_no_anion": 0, "oxygens_with_two_or_more_hydrogens": 0, "quench_ps": 13.8, "structure_from_learned_potential": {"lattice_angstrom": [[10.97, 0.0, 0.0], [-5.485, 9.5, 0.0], [0.0, 0.0, 23.935]], "sites_fractional": [["W", 0.161, 0.651, 0.0482], ["S", 0.8294, 0.321, 0.9845], ["S", 0.8273, 0.3165, 0.1146], ["W", 0.328, 0.9856, 0.0493], ["S", 0.9936, 0.6519, 0.9846], ["S", 0.9979, 0.6552, 0.1149], ["W", 0.1624, 0.1527, 0.0512], ["S", 0.828, 0.8189, 0.9847], ["S", 0.8284, 0.8201, 0.1149], ["W", 0.3293, 0.4859, 0.0496], ["S", 0.9958, 0.152, 0.9853], ["S", 0.9936, 0.152, 0.1156], ["W", 0.4953, 0.817, 0.0483], ["S", 0.1622, 0.4845, 0.9835], ["S", 0.1626, 0.4869, 0.1145], ["W", 0.4942, 0.3182, 0.0519], ["S", 0.1616, 0.9876, 0.9844], ["S", 0.1635, 0.9859, 0.1154], ["W", 0.6608, 0.6531, 0.0503], ["S", 0.3292, 0.3178, 0.9863], ["S", 0.328, 0.3205, 0.1164], ["W", 0.8278, 0.9855, 0.0495], ["S", 0.4955, 0.65, 0.9837], ["S", 0.4945, 0.6533, 0.1151], ["W", 0.6615, 0.1532, 0.0488], ["S", 0.3281, 0.8185, 0.9833], ["S", 0.3285, 0.8162, 0.1123], ["W", 0.8302, 0.4858, 0.0512], ["S", 0.4942, 0.1547, 0.9848], ["S", 0.4946, 0.1495, 0.1155], ["W", 0.996, 0.8206, 0.05], ["S", 0.6627, 0.4847, 0.9877], ["S", 0.6627, 0.4872, 0.1164], ["W", 0.9953, 0.3196, 0.0497], ["S", 0.6623, 0.9862, 0.9836], ["S", 0.6597, 0.9864, 0.1132], ["Tb", 0.6882, 0.8324, 0.7169], ["O", 0.0455, 0.1218, 0.6352], ["Tb", 0.7616, 0.1529, 0.7993], ["Tb", 0.9541, 0.8837, 0.6225], ["Tb", 0.8599, 0.9616, 0.2363], ["O", 0.7473, 0.8924, 0.623], ["O", 0.9212, 0.9002, 0.7162], ["O", 0.2452, 0.3109, 0.5549], ["Tb", 0.7784, 0.7947, 0.483], ["Tb", 0.4735, 0.4686, 0.5481], ["O", 0.6997, 0.3045, 0.4906], ["Tb", 0.5876, 0.1135, 0.3647], ["O", 0.7056, 0.5804, 0.5269], ["O", 0.0274, 0.6668, 0.7208], ["O", 0.0971, 0.923, 0.8212], ["O", 0.5247, 0.0134, 0.4486], ["O", 0.8463, 0.3399, 0.6192], ["O", 0.4207, 0.1923, 0.6953], ["O", 0.5006, 0.2679, 0.5844], ["Tb", 0.4762, 0.1038, 0.5229], ["O", 0.4707, 0.7643, 0.6825], ["Tb", 0.9434, 0.4402, 0.7031], ["O", 0.3271, 0.9118, 0.7217], ["Tb", 0.0172, 0.1336, 0.7274], ["O", 0.4671, 0.4442, 0.4578], ["O", 0.469, 0.4961, 0.3252], ["Tb", 0.9101, 0.7371, 0.3308], ["Tb", 0.1841, 0.7782, 0.6554], ["O", 0.7974, 0.8666, 0.3214], ["O", 0.2209, 0.5201, 0.4657], ["Tb", 0.3046, 0.5353, 0.6886], ["O", 0.1908, 0.3201, 0.8826], ["Tb", 0.4056, 0.8162, 0.7776], ["O", 0.5329, 0.9193, 0.3173], ["O", 0.7172, 0.3938, 0.7018], ["O", 0.9927, 0.8719, 0.237], ["O", 0.5023, 0.2786, 0.8017], ["O", 0.3128, 0.6435, 0.2714], ["Tb", 0.1631, 0.6791, 0.2217], ["O", 0.9825, 0.701, 0.6004], ["O", 0.0164, 0.5626, 0.5129], ["O", 0.4312, 0.6978, 0.388], ["Tb", 0.2884, 0.1995, 0.6286], ["Tb", 0.8291, 0.4863, 0.5618], ["O", 0.9785, 0.9051, 0.5287], ["Tb", 0.67, 0.4557, 0.4349], ["Tb", 0.559, 0.3725, 0.2947], ["Tb", 0.3181, 0.0744, 0.7744], ["Tb", 0.204, 0.9831, 0.2692], ["O", 0.6579, 0.2185, 0.279], ["O", 0.6866, 0.6501, 0.7498], ["Tb", 0.5515, 0.4238, 0.7313], ["Tb", 0.5655, 0.7285, 0.3078], ["O", 0.4185, 0.4347, 0.6592], ["Tb", 0.2854, 0.1091, 0.3997], ["O", 0.9219, 0.3843, 0.7968], ["Tb", 0.9541, 0.0783, 0.3646], ["O", 0.1199, 0.4626, 0.3517], ["O", 0.3495, 0.2212, 0.2552], ["O", 0.6349, 0.8587, 0.226], ["Tb", 0.6282, 0.3778, 0.8706], ["O", 0.2619, 0.0545, 0.4877], ["Tb", 0.1315, 0.8207, 0.5221], ["O", 0.8012, 0.6859, 0.4127], ["O", 0.9369, 0.1591, 0.2807], ["O", 0.6505, 0.1811, 0.8726], ["O", 0.8261, 0.546, 0.8345], ["O", 0.1655, 0.2198, 0.4127], ["O", 0.3027, 0.591, 0.7788], ["O", 0.8863, 0.0158, 0.4501], ["O", 0.3795, 0.9549, 0.8417], ["Tb", 0.0941, 0.1061, 0.8603], ["O", 0.0878, 0.976, 0.3497], ["Tb", 0.5312, 0.8345, 0.593], ["O", 0.942, 0.1347, 0.8161], ["Tb", 0.5523, 0.002, 0.2349], ["Tb", 0.306, 0.7896, 0.3459], ["O", 0.328, 0.9034, 0.2246], ["Tb", 0.4011, 0.7561, 0.4728], ["Tb", 0.0898, 0.134, 0.501], ["O", 0.6257, 0.8624, 0.505], ["O", 0.7274, 0.5942, 0.2686], ["Tb", 0.1284, 0.4004, 0.8139], ["Tb", 0.8519, 0.1398, 0.6134], ["O", 0.3986, 0.6209, 0.5567], ["Tb", 0.6043, 0.205, 0.6543], ["O", 0.6243, 0.071, 0.5841], ["O", 0.1582, 0.5646, 0.6357], ["O", 0.5202, 0.2763, 0.378], ["Tb", 0.3165, 0.4561, 0.3963], ["Tb", 0.1519, 0.4626, 0.5512], ["Tb", 0.9233, 0.7394, 0.7761], ["O", 0.3534, 0.0081, 0.3395], ["O", 0.2007, 0.1917, 0.7773], ["O", 0.1101, 0.7388, 0.2986], ["Tb", 0.7589, 0.1114, 0.4756], ["O", 0.6275, 0.9236, 0.7848], ["O", 0.8128, 0.1843, 0.3871], ["O", 0.4926, 0.4541, 0.8939], ["O", 0.3417, 0.856, 0.5495], ["O", 0.9564, 0.2292, 0.5305], ["O", 0.972, 0.467, 0.2296], ["O", 0.1901, 0.9678, 0.6142], ["Tb", 0.0442, 0.5358, 0.4233], ["O", 0.8535, 0.4828, 0.3675], ["Tb", 0.9068, 0.34, 0.3097], ["O", 0.2014, 0.7617, 0.4309], ["O", 0.1002, 0.3618, 0.7198], ["O", 0.8002, 0.1416, 0.7049], ["H", 0.2524, 0.5557, 0.2919], ["H", 0.9183, 0.4114, 0.198], ["H", 0.7704, 0.6234, 0.2323], ["H", 0.3094, 0.2756, 0.2413], ["H", 0.2948, 0.9142, 0.8639], ["H", 0.5558, 0.0989, 0.8726], ["H", 0.8725, 0.4909, 0.8221], ["H", 0.3934, 0.4188, 0.885]]}, "structure_after_r2scan": {"lattice_angstrom": [[10.97, 0.0, 0.0], [-5.485, 9.5, 0.0], [0.0, 0.0, 23.935]], "sites_fractional": [["W", 0.1575, 0.6439, 0.0475], ["S", 0.8262, 0.3151, 0.9829], ["S", 0.823, 0.3089, 0.1136], ["W", 0.3241, 0.9784, 0.0481], ["S", 0.9899, 0.6456, 0.9832], ["S", 0.9939, 0.6484, 0.1146], ["W", 0.1586, 0.1462, 0.05], ["S", 0.8243, 0.8121, 0.9831], ["S", 0.8237, 0.8125, 0.1144], ["W", 0.3248, 0.4784, 0.0481], ["S", 0.9918, 0.1451, 0.9834], ["S", 0.99, 0.145, 0.1148], ["W", 0.4917, 0.8105, 0.0467], ["S", 0.158, 0.477, 0.9819], ["S", 0.1585, 0.4788, 0.114], ["W", 0.4896, 0.3115, 0.0504], ["S", 0.157, 0.9797, 0.9831], ["S", 0.1595, 0.9787, 0.1148], ["W", 0.6569, 0.6456, 0.049], ["S", 0.3249, 0.3109, 0.9841], ["S", 0.3239, 0.3137, 0.1157], ["W", 0.8235, 0.9786, 0.0486], ["S", 0.4914, 0.6427, 0.9817], ["S", 0.4906, 0.6462, 0.1141], ["W", 0.6573, 0.146, 0.047], ["S", 0.3237, 0.8112, 0.9816], ["S", 0.3258, 0.81, 0.1115], ["W", 0.8263, 0.4796, 0.0503], ["S", 0.4891, 0.147, 0.9832], ["S", 0.4908, 0.1427, 0.1145], ["W", 0.9913, 0.8133, 0.0491], ["S", 0.6587, 0.4778, 0.9858], ["S", 0.658, 0.4796, 0.1156], ["W", 0.9919, 0.3125, 0.0484], ["S", 0.6587, 0.9796, 0.9814], ["S", 0.6553, 0.9797, 0.1124], ["Tb", 0.6961, 0.847, 0.7192], ["O", 0.0469, 0.1198, 0.6357], ["Tb", 0.7649, 0.1523, 0.8002], ["Tb", 0.953, 0.8796, 0.6234], ["Tb", 0.856, 0.9575, 0.2364], ["O", 0.746, 0.8876, 0.6236], ["O", 0.9305, 0.9048, 0.7166], ["O", 0.2435, 0.3128, 0.5544], ["Tb", 0.7744, 0.7935, 0.4838], ["Tb", 0.4745, 0.4724, 0.5501], ["O", 0.6968, 0.299, 0.491], ["Tb", 0.5882, 0.1162, 0.3656], ["O", 0.7069, 0.5791, 0.5274], ["O", 0.0493, 0.6842, 0.7236], ["O", 0.111, 0.9413, 0.8214], ["O", 0.5164, 0.0078, 0.4478], ["O", 0.8596, 0.3371, 0.6207], ["O", 0.4169, 0.2079, 0.6952], ["O", 0.5017, 0.2673, 0.5847], ["Tb", 0.4714, 0.0989, 0.5235], ["O", 0.4723, 0.7728, 0.6858], ["Tb", 0.9577, 0.4572, 0.7008], ["O", 0.3512, 0.9398, 0.7196], ["Tb", 0.0261, 0.1362, 0.7292], ["O", 0.4653, 0.4457, 0.4588], ["O", 0.461, 0.492, 0.3244], ["Tb", 0.9072, 0.7331, 0.3316], ["Tb", 0.2017, 0.7934, 0.6546], ["O", 0.7979, 0.8682, 0.3203], ["O", 0.2151, 0.5176, 0.4664], ["Tb", 0.3103, 0.5414, 0.6874], ["O", 0.1877, 0.3327, 0.8889], ["Tb", 0.4048, 0.8222, 0.778], ["O", 0.5333, 0.9195, 0.3181], ["O", 0.7267, 0.416, 0.6872], ["O", 0.989, 0.865, 0.2346], ["O", 0.541, 0.2884, 0.7936], ["O", 0.3119, 0.6436, 0.273], ["Tb", 0.1608, 0.6769, 0.2238], ["O", 0.9869, 0.699, 0.6033], ["O", 0.01, 0.5589, 0.5147], ["O", 0.4319, 0.6972, 0.3891], ["Tb", 0.2847, 0.2019, 0.6262], ["Tb", 0.8259, 0.4844, 0.567], ["O", 0.9753, 0.9016, 0.5292], ["Tb", 0.6679, 0.4542, 0.4366], ["Tb", 0.5559, 0.3719, 0.2945], ["Tb", 0.3329, 0.095, 0.7753], ["Tb", 0.2016, 0.9835, 0.2683], ["O", 0.6561, 0.2185, 0.2782], ["O", 0.699, 0.6626, 0.7522], ["Tb", 0.5664, 0.4428, 0.7257], ["Tb", 0.5629, 0.7254, 0.3087], ["O", 0.4304, 0.449, 0.6543], ["Tb", 0.2839, 0.1057, 0.3997], ["O", 0.9235, 0.3858, 0.7934], ["Tb", 0.9529, 0.0788, 0.3642], ["O", 0.1185, 0.4649, 0.3511], ["O", 0.3424, 0.2237, 0.2555], ["O", 0.6299, 0.8551, 0.2246], ["Tb", 0.6496, 0.3828, 0.8664], ["O", 0.2589, 0.0525, 0.4884], ["Tb", 0.1267, 0.8159, 0.5223], ["O", 0.7931, 0.6843, 0.4123], ["O", 0.9331, 0.1583, 0.279], ["O", 0.6561, 0.1812, 0.8766], ["O", 0.8506, 0.563, 0.8375], ["O", 0.163, 0.2163, 0.4125], ["O", 0.3035, 0.5948, 0.7779], ["O", 0.8836, 0.0137, 0.4497], ["O", 0.3819, 0.9662, 0.8424], ["Tb", 0.1013, 0.1161, 0.8645], ["O", 0.0851, 0.9723, 0.349], ["Tb", 0.5307, 0.8355, 0.5946], ["O", 0.9452, 0.1346, 0.8186], ["Tb", 0.5491, 0.0011, 0.2364], ["Tb", 0.3048, 0.7892, 0.3485], ["O", 0.324, 0.9031, 0.2219], ["Tb", 0.3979, 0.753, 0.4748], ["Tb", 0.0882, 0.1309, 0.5005], ["O", 0.6241, 0.8658, 0.5063], ["O", 0.7224, 0.5958, 0.2689], ["Tb", 0.1337, 0.4021, 0.8122], ["Tb", 0.8526, 0.1353, 0.6146], ["O", 0.3949, 0.6219, 0.5573], ["Tb", 0.5957, 0.2042, 0.6545], ["O", 0.6216, 0.0713, 0.5867], ["O", 0.1618, 0.5721, 0.6369], ["O", 0.5165, 0.2761, 0.3782], ["Tb", 0.3138, 0.4541, 0.3971], ["Tb", 0.1438, 0.4581, 0.5524], ["Tb", 0.9381, 0.7534, 0.7774], ["O", 0.354, 0.0082, 0.337], ["O", 0.2141, 0.2185, 0.7859], ["O", 0.1099, 0.7385, 0.2995], ["Tb", 0.7569, 0.1107, 0.4766], ["O", 0.6247, 0.9233, 0.7901], ["O", 0.8157, 0.189, 0.3874], ["O", 0.4909, 0.4293, 0.8926], ["O", 0.3398, 0.8558, 0.5517], ["O", 0.9549, 0.2254, 0.5308], ["O", 0.9623, 0.4689, 0.2278], ["O", 0.193, 0.9712, 0.6123], ["Tb", 0.0373, 0.5314, 0.4244], ["O", 0.8486, 0.483, 0.3662], ["Tb", 0.9043, 0.341, 0.3093], ["O", 0.196, 0.7589, 0.4324], ["O", 0.1046, 0.3637, 0.7174], ["O", 0.8071, 0.1174, 0.7089], ["H", 0.2514, 0.5563, 0.2944], ["H", 0.8939, 0.4112, 0.2002], ["H", 0.7733, 0.6288, 0.2342], ["H", 0.2991, 0.2806, 0.2499], ["H", 0.2905, 0.9275, 0.8602], ["H", 0.5607, 0.0998, 0.8753], ["H", 0.8935, 0.5073, 0.8227], ["H", 0.3951, 0.4075, 0.8842]]}, "definitions": "The barrier for holes is the channel's valence edge less the insulator's, and that for electrons is the insulator's conduction edge less the channel's. By our own rule, the glass's valence edge passes over one filled level for every 20 anions, which in oxides usually puts it 0.2 to 0.7 eV under the highest, and with nitrogen can put it further. Its conduction edge passes over up to as many empty levels that are spread over fewer than ten atoms.", "run_times": ["r²SCAN and HSE06 on the channel in our DFT code, 2 runs (3 to 12 atoms): 22 to 28 s each on 16 vCPUs (AMD EPYC, Intel Xeon).", "melt, quench and vibrations of the glass with PET-MAD, 6 runs (95 atoms): 2,027 to 2,539 s each on 4 vCPUs (AMD EPYC).", "r²SCAN relaxation of the glass in our DFT code, 6 runs (95 atoms): 109 to 561 s each on 16 vCPUs (AMD EPYC, Intel Xeon).", "levels of the glass in our DFT code, once with HSE06 and twice with dielectric-dependent PBE0, 6 runs (95 atoms): 208 to 405 s each on 16 vCPUs (AMD EPYC).", "melt and quench of the film with PET-MAD, 16 runs (117 atoms): 1,512 to 6,710 s each on 4 vCPUs (AMD EPYC).", "relaxation of the sheet on the film with PET-MAD and D3, 16 runs (153 atoms): 226 to 657 s each on 4 vCPUs (AMD EPYC, Intel Xeon).", "r²SCAN+rVV10 relaxation of the stack in our DFT code, 16 runs (153 atoms): 69 to 399 s each on 16 vCPUs (AMD EPYC, Intel Xeon)."]}